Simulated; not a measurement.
{"formula": "UV3O10", "space_group": "P-1", "property": "dielectric response", "method": {"name": "r²SCAN+U (U = 1 eV on uranium and 1 eV on V) finite displacements for the vibrations and the Born charges, by forces and Berry phases, and PBEsol+U (U = 2.4 eV on V) perturbation theory for the electronic permittivity, at 0 K, in its magnetic order", "program": "dft", "known_error": "In our tests on magnetic insulators, nearly all with a U, PBEsol's electronic permittivity on its own structures was typically 17% above the measured one (17 crystals, whose mean errors ran from 5 to 40%), and in CrN, where it stood in as it does here, both permittivities were about 35% above those of one measured film."}, "notes": ["The indices and the reflectance, at normal incidence, hold well below the gap and above the vibrations, and the polarisability is by Clausius and Mossotti's relation. A single permittivity is a mean over directions, and the single index and the reflectance follow from the mean electronic permittivity. The principal indices are listed lowest first, and the birefringence is their spread.", "Tensors have x along a and y in the plane of a and b, and a Born tensor is that of the atom at its site's listed position, with a row for each direction of the field. An element's sites are numbered in the structure's order.", "The listed frequencies are harmonic, at Γ and transverse, with each degenerate set given once. Stability away from Γ wasn't calculated.", "The values leave out spin–orbit coupling.", "The remaining notes are on the crystal's structure and ground state.", "r²SCAN+U can choose the wrong magnetic order, or give one to a crystal that really has none.", "A U can give moments to a compound with one d electron that really has none, as it does the metal SrVO₃, and VO₂, whose ions really pair.", "With a U, an order of the d orbitals can distort a crystal far more than it really does."], "caution": "Some of these results are doubtful; see the notes after them.", "structure": {"cell": {"a": 6.908, "b": 6.949, "c": 8.864, "alpha": 67.01, "beta": 79.17, "gamma": 60.44}, "sites": [["U", "2i", 0.2491, 0.3811, 0.2495], ["V", "2i", 0.2419, 0.1099, 0.8069], ["V", "2i", 0.2531, 0.6631, 0.6957], ["V", "2i", 0.2537, 0.8789, 0.2571], ["O", "2i", 0.0368, 0.1905, 0.2484], ["O", "2i", 0.0436, 0.7959, 0.2387], ["O", "2i", 0.1728, 0.4071, 0.755], ["O", "2i", 0.2413, 0.7628, 0.4929], ["O", "2i", 0.242, 0.2756, 0.4668], ["O", "2i", 0.2568, 0.9974, 0.0057], ["O", "2i", 0.2576, 0.4854, 0.0326], ["O", "2i", 0.3311, 0.8405, 0.7431], ["O", "2i", 0.4558, 0.9708, 0.2484], ["O", "2i", 0.4622, 0.5676, 0.2594]], "relaxed_in": "r²SCAN+U (U = 1 eV on uranium and 1 eV on V)", "starting_structure": "a calculated one from the Materials Project"}, "values": {"static_permittivity": 53.2, "electronic_permittivity": 7.33, "ionic_permittivity": 45.8, "refractive_index": 2.71, "principal_refractive_indices": [2.488, 2.762, 2.859], "birefringence": 0.37, "reflectance_below_the_gap": 0.212, "electronic_polarisability_Å3_per_formula_unit": 27.6, "static_permittivity_tensor": [[103, 1.0, 4.8], [1.0, 38.5, -0.3], [4.8, -0.3, 17.6]], "electronic_permittivity_tensor": [[8.11, -0.15, 0.16], [-0.15, 7.67, -0.11], [0.16, -0.11, 6.21]], "born_charges_e": [{"site": "U", "mean": 5.2, "tensor": [[5.37, 0.77, 0.04], [-0.11, 4.73, -0.01], [0.08, -0.14, 5.51]]}, {"site": "V1", "mean": 6.66, "tensor": [[8.22, -0.2, 0.06], [0.3, 7.17, -0.37], [0.18, -0.28, 4.6]]}, {"site": "V2", "mean": 6.9, "tensor": [[7.95, -0.53, 0.11], [-0.23, 7.55, 0.27], [0.29, 0.04, 5.21]]}, {"site": "V3", "mean": 6.98, "tensor": [[8.61, 0.49, 0.3], [0.37, 6.86, -0.19], [0, 0.02, 5.47]]}, {"site": "O1", "mean": -3.13, "tensor": [[-4.08, 1.42, 0.65], [1.34, -4.39, -0.45], [0.56, -0.21, -0.92]]}, {"site": "O2", "mean": -3.3, "tensor": [[-6.51, -0.18, -0.94], [-0.31, -2.33, 0.02], [-0.94, 0.01, -1.06]]}, {"site": "O3", "mean": -2.9, "tensor": [[-2.81, -1.43, 0.69], [-1.11, -4.93, 1.25], [0.49, 1.18, -0.96]]}, {"site": "O4", "mean": -2.23, "tensor": [[-0.89, -0.03, -0.23], [0, -0.78, -0.15], [-0.08, 0, -5.02]]}, {"site": "O5", "mean": -1.34, "tensor": [[-0.73, -0.05, 0.05], [-0.01, -0.62, 0.12], [0.03, -0.03, -2.66]]}, {"site": "O6", "mean": -1.96, "tensor": [[-0.92, 0.07, -0.12], [-0.03, -0.7, 0.38], [-0.08, 0.11, -4.26]]}, {"site": "O7", "mean": -1.43, "tensor": [[-0.66, -0.07, 0], [0, -0.63, -0.14], [0.07, 0, -2.99]]}, {"site": "O8", "mean": -3.01, "tensor": [[-3.44, -1.44, -0.71], [-1.65, -4.62, -1.26], [-0.79, -1.04, -0.97]]}, {"site": "O9", "mean": -3.33, "tensor": [[-6.38, -0.3, 0.66], [-0.1, -2.54, -0.11], [0.71, -0.04, -1.05]]}, {"site": "O10", "mean": -3.13, "tensor": [[-3.73, 1.48, -0.56], [1.53, -4.77, 0.64], [-0.53, 0.37, -0.9]]}], "infrared_active_frequencies_cm-1": [88, 92, 116, 139, 163, 164, 189, 195, 213, 226, 242, 255, 259, 261, 267, 277, 286, 304, 308, 341, 355, 359, 368, 376, 410, 435, 456, 474, 538, 546, 585, 622, 666, 819, 840, 864, 901, 939, 992], "permittivity_that_each_adds": [12.4, 3.54, 0.69, 2.4, 1.5, 0.09, 1.01, 0.9, 3.08, 7.73, 0.04, 0.18, 2.02, 1.03, 0.68, 1.75, 0.8, 0.92, 0.14, 0.16, 0.11, 0.04, 0.06, 0.04, 0.15, 0.25, 1.21, 1.17, 0.01, 0.68, 0.47, 0.01, 0.02, 0.29, 0.07, 0.04, 0.21, 0.0, 0.01], "other_optical_frequencies_cm-1": [65, 67, 71, 80, 103, 124, 133, 135, 150, 166, 205, 212, 220, 221, 239, 256, 257, 266, 274, 287, 308, 326, 350, 360, 367, 382, 386, 402, 432, 463, 481, 537, 547, 583, 615, 674, 765, 848, 857, 894, 941, 973], "highest_polar_longitudinal_frequency_cm-1": 1006}, "ground_state": {"method": "r²SCAN+U", "program": "dft", "energy_above_hull_meV_per_atom": 0, "magnetic_order": "antiferromagnetic"}, "notes_on_the_results": {"notes": ["Perturbation theory here doesn't take r²SCAN with spin, so the electronic permittivity is PBEsol+U's, on the same structure. HSE06 gave no electronic permittivity. One of its runs stopped before its end. So PBEsol stood in for HSE06, with a U of 2.4 eV on V. In our tests PBEsol+U's value was 8 to 34% above HSE06's in seven magnets, and 81% in one with a narrow gap, so it doesn't compare well with another crystal's in HSE06.", "Of the 45.8 that the ions add to the mean permittivity, 12.4 comes from the vibration at 88 cm⁻¹ (kinetic energy 62% V and 29% U) and 7.73 from that at 226 cm⁻¹ (78% O, 12% U and 10% V). The polar vibrations' mean frequency, weighted by what each adds and taken over inverse squares, is 131 cm⁻¹.", "The lowest optical vibration's kinetic energy is 48% O and 46% U, and the highest one's 80% O and 20% V.", "With so narrow a gap the electronic permittivity can be far off.", "The structure's symmetry forbids piezoelectricity.", "A comparison in PBEsol, with a U of 2.4 eV on V, on the crystal relaxed again, gave no result. One of its runs stopped before its end. That relaxation, and any run in PBEsol with phonons or Berry phases, count in this record's times, but not in its values.", "The remaining notes are on the crystal's structure and ground state.", "The crystal's relaxation began in space group Fddd with 28 atoms in the primitive cell, and didn't keep that symmetry."]}, "run_times": {"this_property": ["r²SCAN+U finite-difference Γ-point phonons with their ground state (56 atoms, 45 k-points, spin-polarised): 11 h on 16 vCPUs (AMD EPYC).", "r²SCAN+U single point with Berry-phase polarisation, 85 runs (56 atoms, 120 k-points, spin-polarised): 9.3 to 58 min each on 32 vCPUs, summing to 34 h.", "HSE06 single point (56 atoms, 18 k-points, spin-polarised): 2.1 h on 16 vCPUs (AMD EPYC).", "HSE06 DFPT permittivity and Born charges with their ground state, unfinished (56 atoms, 18 k-points, spin-polarised): 20 h on 32 vCPUs (AMD EPYC).", "PBEsol+U single point, 5 runs (56 atoms, spin-polarised): from 68 s (18 k-points) to 5.4 min (72 k-points) on 16 vCPUs, summing to 16 min.", "PBEsol+U search for the lowest filling of the orbitals (56 atoms, 6 k-points, spin-polarised, light settings): 1.7 min on 16 vCPUs (AMD EPYC).", "PBEsol+U single point with band energies, 5 runs (56 atoms, 72 k-points, spin-polarised): from 5.9 min (bands at 129 k-points) to 14 min (bands at 59 k-points) on 16 vCPUs, summing to 46 min.", "PBEsol+U DFPT permittivity and Born charges with their ground state (56 atoms, 45 k-points, 96-point k-mesh for the field's response in a reduced basis, spin-polarised): 36 min on 32 vCPUs (Intel Xeon).", "PBEsol+U relaxation (56 atoms, 32 k-points, spin-polarised, 13 steps): 6.7 min on 16 vCPUs (AMD EPYC).", "PBEsol+U DFPT Γ-point phonons, permittivity and Born charges with their ground state, unfinished (56 atoms, 45 k-points, spin-polarised): 19 h on 32 vCPUs (Intel Xeon).", "Together these used 2571 vCPU-hours."]}}